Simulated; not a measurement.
{"formula": "Mg3HgS4", "space_group": "Pmn2_1", "property": "point defect", "of": {"defect": "Hg on S's site", "site": ["S", "2a", 0, 0.8351, 0.1064]}, "method": {"name": "r²SCAN supercell at one k-point, searched from several starting structures in PBEsol, corrected for its size, and set against HSE06's band edges", "program": "VASP 6.6.1, with our DFT code for the band edges and the permittivity, and pydefect 0.10.1 for the correction", "known_error": "This sort of defect wasn't checked systematically, but donors' levels deeper than 0.1 eV were 0.4 eV from measured ones on average, and anion vacancies' 0.6 eV; formation energies were 0.5 eV off for Schottky and Frenkel pairs, nearly all in halides, and a like calculation of neutral oxygen vacancies was 0.8 eV off."}, "notes": ["Charges from +2 to −4 were calculated, in a supercell of 48 atoms whose images lie 9.6 Å apart. There, at one mean-value k-point, away from Γ, VASP relaxed 24 defect structures with PBEsol, and then, with r²SCAN, the best at each charge that the defect held. A relaxation stops, often at its first step in the second functional, once it is predicted to gain under 4 meV more in the first or 8 meV in the second, and that gain is counted. One that runs out of steps may have up to 50 meV left. The size correction (after Kumagai and Oba) uses a static permittivity of 8.0 to 8.7 by axis.", "The remaining notes are on the crystal's structure and ground state.", "The gap in r²SCAN is typically 20 to 30% too narrow, by our tests."], "caution": "Some of these results are doubtful; see the notes after them.", "values": {"host_band_gap_eV": 3.22, "stable_charges": [2, 0, -2], "further_charges_may_be_stable": true, "transition_levels": [{"charges": "+2/0", "above_valence_band_eV": 1.93, "below_conduction_band_eV": 1.29}, {"charges": "0/-2", "above_valence_band_eV": 3.07, "below_conduction_band_eV": 0.15}], "formation_energy_with_fermi_level_at_valence_band_top_eV": {"+2": -0.69, "+1": 1.48, "0": 3.17, "-1": 6.45, "-2": 9.31, "-3": 13.08, "-4": 16.36}, "formation_energy_with_fermi_level_in_mid_gap_eV": 2.53, "growth_for_these_energies": {"favours_the_defect": "most", "chemical_potentials_from_elements_at_0_K_eV": {"Hg": 0.0, "S": -0.48}, "in_equilibrium_with": ["the phases into which the crystal would decompose, in its place", "elemental Hg", "solid HgS from the Materials Project"]}, "opposite_growth": {"chemical_potentials_from_elements_at_0_K_eV": {"Hg": -0.48, "S": 0.0}, "in_equilibrium_with": ["the phases into which the crystal would decompose, in its place", "elemental S", "solid HgS from the Materials Project"], "adds_to_formation_energy_eV": 0.96}, "capture_of_a_carrier": {"charge_before": 0, "captures": "hole", "zero_phonon_line_eV": 1.69, "relaxation_energy_eV": 0.77, "mean_phonon_energy_meV": 19, "huang_rhys_factor": null, "classical_barrier_to_nonradiative_capture_eV": 0.27, "emission_peak_if_radiative_eV": 0.92, "emission_width_at_300_K_eV": 0.48}}, "structure": {"cell": {"a": 8.114, "b": 7.025, "c": 6.585}, "sites": [["Mg", "2a", 0, 0.1684, 0], ["Mg", "4b", 0.2501, 0.6662, 0.0005], ["Hg", "2a", 0, 0.8333, 0.4975], ["S", "2a", 0, 0.1791, 0.6277], ["S", "2a", 0, 0.8351, 0.1064], ["S", "4b", 0.2413, 0.3389, 0.1282]], "relaxed_in": "r²SCAN", "starting_structure": "a calculated one from the Alexandria database"}, "ground_state": {"method": "r²SCAN", "program": "our DFT code", "energy_above_hull_meV_per_atom": 29, "magnetic_order": "none"}, "notes_on_the_results": {"notes": ["Aligned by the mean electrostatic potential, HSE06's valence-band top lies 0.41 eV below r²SCAN's, and its conduction-band bottom 0.14 eV above r²SCAN's, whose gap is 2.67 eV with the supercell's settings. These values leave out spin–orbit coupling, which hardly changes the ground state's gap. Unless it is said below, a deep level stays put while those edges move, so its depth changes by that edge's shift.", "The level (+2/0) takes more than one electron at once (negative U), and there the charge +1 lies 0.24 eV higher. The level (0/−2) takes more than one electron at once (negative U), and there the charge −1 lies 0.20 eV higher.", "At a charge of −2, it has 1 Hg at 2.78 Å, 3 S at 2.90 to 3.23 Å and 4 Mg at 2.95 to 3.31 Å, where S had 3 Mg at 2.45 Å and 1 Hg at 2.58 Å (of which 1 Mg is now 4.67 Å away), and lies 2.0 Å off the site, and 2 Hg atoms have moved 1.9 to 2.0 Å off their sites. At a charge of 0, it has 3 Mg at 2.76 to 3.24 Å, 1 Hg at 3.02 Å and 2 S at 3.20 to 3.24 Å, where S had 3 Mg at 2.45 Å and 1 Hg at 2.58 Å, and lies 1.2 Å off the site, and one Mg atom has moved 1.6 Å away from the defect's site. At a charge of +2, it has 3 Mg at 3.05 to 3.10 Å and 1 Hg at 3.07 Å, where S had 3 Mg at 2.45 Å and 1 Hg at 2.58 Å, and lies 0.3 Å off the site, and one Hg atom has moved 0.8 Å away from the defect's site.", "At a charge of −4 it or the atoms near it can rearrange, but the best such structure that was found misses being stable by 0.60 eV where it comes nearest: it has 3 Hg at 2.67 to 2.97 Å, 2 Mg at 2.78 to 2.89 Å and 1 S at 2.79 Å, where S had 3 Mg at 2.45 Å and 1 Hg at 2.58 Å (of which 1 Mg is now 3.55 Å away), and one Hg atom has moved 1.8 Å towards the defect's site.", "These energies put the crystal 29 meV per atom above its competing phases of other formulas, which is within the functional's error, so it is taken as level with them, which narrows the chemical potentials' range or fixes them.", "At a charge of 0 the defect can capture a hole from the valence-band top, which frees 1.69 eV. The atoms then move, by 14.0 amu^½ Å in mass-weighted distance, and give 0.77 eV to phonons, so the emission peaks at 0.92 eV. Of that relaxation, 0.15 eV is the correction for the cell's size, mostly for the ions' polarisation beyond it. The motion and its forces are only those within the cell. By the forces that set off that motion, the phonons' mean energy is 19 meV, and so the Huang–Rhys factor is 40. That makes the band 0.29 eV wide at half its height in the cold, and 0.48 eV at 300 K. The two states' parabolas cross 0.27 eV up, which is the classical barrier to capture without light. Any error in HSE06's gap passes into these energies. This capture is at the level (+1/0), 1.69 eV above the valence-band top and 1.53 eV below the conduction-band bottom. That isn't among the levels above, since the state at a charge of +1 misses being stable by 0.24 eV where it comes nearest. In that state, with one unpaired electron and 41% of the atoms' spin on one Hg, it has 3 Mg at 2.97 to 3.29 Å, 1 Hg at 2.99 Å and 3 S at 3.30 to 3.46 Å, where S had 3 Mg at 2.45 Å and 1 Hg at 2.58 Å, and lies 0.8 Å off the site, and one Mg atom has moved 1.7 Å away from the defect's site. Stiff modes rule the phonons' mean energy, and far softer ones the atoms' motion, so that Huang–Rhys factor can't be trusted. The hole is taken from its band's edge, though by this method it first traps itself in this crystal, by 0.28 eV, which would lower the zero-phonon line by as much. In our tests in GaN, this method's emission peaks were 0.15 to 0.9 eV too low.", "At a charge of −4 at least one starting structure didn't settle, or rearranged the whole cell, and is left out. It didn't settle on every site, so a lower one may have been missed. That near the conduction-band bottom, and at so high a charge, (0/−2) may not lie in the gap at all, given the error of the correction for the cell's size.", "A separate search, for the crystal's doping limits, found this defect lower, with a formation energy at the valence-band top of −1.18 eV at a charge of +2 and 1.06 eV at +1, though perhaps on another site. So a stable charge or a level may be missing or wrong here.", "With the Fermi level less than 0.34 eV above the valence-band top its energy is below zero, so it would form until it had pushed the Fermi level back.", "The size correction reaches 2.3 eV, so the energy at a charge of −4 is less sure. At a charge of −2 it has moved so far that it is really an interstitial beside a vacancy. Only the nearest neighbours are listed, so longer bonds may be left out. HSE06 often makes so wide a gap too narrow, by a few tenths of an eV or, in the widest, by over 2 eV, so levels may lie further from one edge or both than is given, and one just inside the true gap may be missed. The edges' error also passes into the formation energies of charged states, and of those with a shallow or localised carrier."]}, "run_times": {"this_property": ["Our DFT code, r²SCAN single point (16 atoms, 36 k-points): 15 s on 4 vCPUs (AMD EPYC).", "Our DFT code, HSE06 single point (16 atoms, 36 k-points): 96 s on 16 vCPUs (AMD EPYC).", "Our DFT code, r²SCAN single point with band energies (16 atoms, 54 k-points, bands at 4 k-points): 17 s on 4 vCPUs (AMD EPYC).", "Our DFT code, r²SCAN DFPT Γ-point phonons, permittivity and Born charges with their ground state (16 atoms, 48 k-points, further k-points of its own for the field's response): 66 s on 16 vCPUs (AMD EPYC).", "pydefect, finite-size charge corrections, 28 runs: 2 to 3 s each on 4 vCPUs, summing to 59 s.", "Its runs, timed or not, include those on the perfect crystal, and any on an element, but not those behind its hull of competing phases."]}}